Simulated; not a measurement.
{"formula": "Zr6Ru7Ga16", "space_group": "Fm-3m", "property": "electric field gradients and quadrupole couplings", "method": {"name": "r²SCAN", "program": "dft", "known_error": "In our tests on 74 crystals, 83 quadrupole couplings of various elements lay typically 10% from the measured ones, and within 25% four times in five, though small ones can be far off."}, "notes": ["The gradients are for atoms at rest. Vzz is the tensor's principal value of largest size. A coupling is the size of eQVzz/h, for the isotope's tabulated quadrupole moment Q (Stone, IAEA, INDC(NDS)-0833, 2021). A site's number counts its element's sites in the structure's order."], "caution": "Some of these results are doubtful; see the notes after them.", "values": {"sites": {"Zr": {"Vzz_1e21_V_per_m2": 8.35, "asymmetry": 0.0, "isotope": "91Zr", "quadrupole_coupling_size_MHz": 35.5, "highest_NQR_line_MHz": 10.7}, "Ru1": {"Vzz_1e21_V_per_m2": 0.0}, "Ru2": {"Vzz_1e21_V_per_m2": -3.34, "asymmetry": 0.37, "isotope": "101Ru", "quadrupole_coupling_size_MHz": 37.2, "highest_NQR_line_MHz": 10.9}, "Ga1": {"Vzz_1e21_V_per_m2": 3.26, "asymmetry": 0.0, "Vzz_axis": "along ⟨111⟩ (towards a neighbouring Ru)", "isotope": "69Ga", "quadrupole_coupling_size_MHz": 13.5, "highest_NQR_line_MHz": 6.74}, "Ga2": {"Vzz_1e21_V_per_m2": 9.27, "asymmetry": 0.0, "Vzz_axis": "along ⟨111⟩", "isotope": "69Ga", "quadrupole_coupling_size_MHz": 38.3, "highest_NQR_line_MHz": 19.2}}}, "structure": {"cell": {"a": 12.322}, "sites": [["Zr", "24e", 0.2833, 0, 0], ["Ru", "4a", 0, 0, 0], ["Ru", "24d", 0, 0.25, 0.25], ["Ga", "32f", 0.1238, 0.1238, 0.1238], ["Ga", "32f", 0.3445, 0.3445, 0.3445]], "relaxed_in": "r²SCAN", "starting_structure": "a calculated one from the Materials Project"}, "ground_state": {"method": "r²SCAN", "program": "dft", "energy_above_hull_meV_per_atom": 64, "magnetic_order": "none"}, "notes_on_the_results": {"notes": ["By Löwdin's projections, Ga1's p orbital along the axis of Vzz holds 0.69 electrons, and the two across it 0.78 each on average; Ga2's p orbital along the axis of Vzz holds 0.69 electrons, and the two across it 0.78 each on average. These counts move charge from anions to cations, so they compare only between sites with like neighbours, and to about 0.03 electron. In our tests an imbalance of under 0.2 electron followed the gradient poorly.", "At Zr and Ru2, a coarser mesh of k-points may change the gradient by up to a quarter, or by 0.04 × 10²¹ V/m² where it is small."]}, "run_times": {"this_property": ["r²SCAN single point with electric field gradients (29 atoms, 6×6×6 k-mesh): 19 s on 16 vCPUs (Intel Xeon).", "r²SCAN single point with electric field gradients (29 atoms, 5×5×5 k-mesh): 21 s on 4 vCPUs (AMD EPYC).", "r²SCAN single point (29 atoms, 6×6×6 k-mesh): 31 s on 16 vCPUs (Intel Xeon).", "Together these used 15 vCPU-minutes."]}}